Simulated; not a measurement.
{"title": "A matched pair for the selective deposition of Mo: MoO₂(acac)₂, with no inhibitor, on Mo(110) and on hydroxylated Si₃N₄", "precursor": "MoO₂(acac)₂ [bis(acetylacetonato)dioxomolybdenum]", "co-reactant": "H₂ [hydrogen]", "series": ["Selective deposition: each precursor, with no inhibitor, on two surfaces. The first is bare Mo(110), and the second is β-Si₃N₄(0001) with 6.0 OH and 6.0 NH per nm²", "Selective deposition: MoO₂(acac)₂ [bis(acetylacetonato)dioxomolybdenum], with no inhibitor, on two surfaces. The first is bare Mo(110), and the second is each member in turn"], "method": "Plane-wave PAW DFT, on periodic slabs. Learned potentials quenched any glass and proposed the poses and paths, and r²SCAN+rVV10 refined the lowest, so it gives the structures, bond lengths and charges. The other functionals' energies are single points on those structures, with hybrids only where the slab has a gap. A lower pose or path may exist, and only a few sorts of first reaction were searched.", "known_errors": "Such calculations failed our test of whether they predict a measured selectivity. A kinetic rule, which we fixed beforehand, turned their energies into a call of growth on one surface, on the other, or with no selectivity. It was right for 22 of 50 published cases (44%), where always saying “no selectivity” is right for 25. Of the 25 selective cases it got 6 and had 3 backwards, and it called 9 of the other 25 selective. Where all the functionals agreed it was right for 19 of 38. On 24 further cases it got 11, as does that same guess. This tests the slabs, the energies and that rule together, and says nothing of any one energy's accuracy. The simpler comparisons of rates that are given here weren't tested themselves, and neither they nor the methods' agreement should be read as a forecast of whether or where a film grows. Each surface is one small, ideal patch, which is taken to stay as it is. A rate is that of the most reactive site that was found, however scarce, so a face with few such sites can seem as reactive as one with many. Steps, grain boundaries, dirt, later reactions, the precursor's decomposition in the gas and the growth of nuclei are left out, so a ratio of first steps' rates isn't a film's selectivity. This method's transition states missed our check against measurements: r²SCAN+rVV10 put 18 of 19, mostly of small molecules on silicon and metals, lower against the gas than experiments do, and was off by 0.38 eV on average (76% of their mean size, or 3.7 decades in a rate at 250 °C), and rev-vdW-DF2 by 0.30 eV (59%). A second check judged r²SCAN+rVV10's mean errors by pass marks that we fixed beforehand. Its measurements are mostly of small molecules, and its desorptions mostly of weakly bound ones, near 200 K. The 55 free-energy barriers to desorption from metals were 22% off, mostly too high, which passes, but is no better than guessing one value for all (rev-vdW-DF2 was 30% off, mostly too low, and misses). Without Au and Ag r²SCAN+rVV10's error is 32%, which would miss. The 31 on bare oxides and graphite were 18% off, which passes (rev-vdW-DF2 was 29% off, and misses). The 20 prefactors of desorption were 1.5 decades off, mostly too high, which only just passes, but is no better than guessing one value for all. The 16 free-energy barriers to a first reaction on metals were 26% off, mostly too low, which misses (rev-vdW-DF2 was 26% off, mostly too low, and misses). The 14 free-energy barriers to a layer's decomposition on metals were 51% off, mostly too high, which misses, and is no better than guessing one value for all (rev-vdW-DF2 was 50% off, and misses). The worst was four times too high, in a perfect layer that left its fragments no free site, and 3 more layers gave no value. The 10 chances that a precursor reacts at a collision were 4.2 decades off, too high in 8, which misses, and is no better than guessing one value for all (rev-vdW-DF2 was 4.0 decades off, too high in 8, and misses). About half of those references are our estimates from the dose that saturates a face, whereas the calculation is for its best site. The 12 chances that H₂ or CH₄ reacts at a collision with a metal were 1.6 decades off, too high in 12, which passes (rev-vdW-DF2 was 1.0 decades off, too high in 10, and passes). The 43 full layers' densities were 27% off, which misses. On metals the outcome was right for 42 of 43 molecules that react on heating, and 18 of 27 that leave whole, which misses. Another 5 of its slowest cases hadn't ended. No rate was checked for a precursor of Mo, Ru or Hf, on a native oxide, or for any precursor on a layer. The hydroxylated Si₃N₄ slab isn't in its lowest form. The values here count from the slab as it was prepared, unless they say otherwise.", "definitions": "Energies are electronic ones, in eV, with no zero-point term. A binding energy, a top and a reaction energy count from the surface and the molecule apart, and are negative where they lie lower. A reaction's top is its highest saddle, or what stands in for one, and its products may lie higher still. Its barrier is that top above the whole molecule's bound state, as it's given. No barrier was searched between that state and the gas or a path's start, so the desorption barrier is taken as the binding's size. A reaction's values are those of the site where its path was followed, and its product may lie lower at another. A table of the fastest reaction's rates takes each method's own fastest at each temperature. A star marks what is bound to the surface, and ·H a molecule or ligand that has taken up a hydrogen.", "rates": {"about": "Rates are by transition-state theory, from each named method's energies on r²SCAN+rVV10's structures, with a value for each temperature. The spread is the range of the methods' logarithms. rev-vdW-DF2 and optB88-vdW are close kin, so their agreement shows little. Gases are ideal, with their translation, rigid rotation, symmetry number and spin. Calculated vibrations are r²SCAN+rVV10's harmonic ones, of the whole molecule and of the surface's light atoms that it engages. A small imaginary one counts as real, and any under 50 cm⁻¹ is raised to that. Estimated vibrations come from a rule of ours, which turns a gas's rigid motions into soft vibrations and is fitted to calculated ones, so their prefactors are only typical ones. On 919 calculated states, most of them outside that fit, it misses the free energy's thermal part by 12% on average (about 13-fold in a rate at 280 °C), and by far more with bulky ligands, so it's shifted to match a like calculated state where there is one. Where H₂ meets a precursor's fragment, the estimate for a top or an added product is instead the median of the like calculated ones, which misses those by 7% on average. Every site is taken to cover 0.2 nm², to match the calculated one, to ignore its neighbours and to trap each molecule that strikes it while it's empty. Desorption follows from that by detailed balance. “At once” marks a constant over kT/h, about 10¹³ s⁻¹, where this theory fails and no spread is given. A reaction's rate is how fast an unreacted site is converted for good, if that were its only reaction. A product can fall back until its by-product leaves, or until a further step uses it up, which is assumed to take a second. Only the time that a site spends unreacted is counted, so a rate can exceed that step's. An H atom that splits off an arriving molecule on a metal is assumed not to return. The rate includes the wait for a molecule, so it can't exceed the collisions, and methods that all reach that limit may still differ on the barrier. Tunnelling, other conformers and a weakly bound molecule's free gliding are left out, so the spread isn't the whole error. These are single steps on an ideal face, and not rates of growth.", "celsius": [150, 250, 350], "pressures_Pa": {"precursor": 10, "co-reactant": 100}}, "surfaces": {"Mo(110)": {"is": "bare Mo(110)", "work_function_eV": {"r²SCAN+rVV10": 4.75}}, "hydroxylated Si₃N₄": {"is": "β-Si₃N₄(0001) with 6.0 OH and 6.0 NH per nm²", "note": "The crystal's own narrow channels run straight through the slab, to its held back. Its lowest empty level lies at its back.", "slab's_band_edges_from_the_vacuum_eV": {"r²SCAN+rVV10": {"highest_filled": -6.61, "lowest_empty": -1.92}, "HSE06-D3(BJ)": {"highest_filled": -7.25, "lowest_empty": -2.17}}}}, "precursor_on_the_clean_surfaces": {"Mo(110)": {"cell": "1.54 nm², 88 atoms before the gas, 3×3 k-points and 540 eV", "doubts": ["Some of these results are doubtful; see the notes after them."], "whole_molecule": {"held_by": "3 bonds between its Mo and the face's Mo, 7 bonds between its O and the face's Mo and 4 bonds between its C and the face's Mo", "shortest_distances_Å": {"its Mo to the face's Mo": 2.65, "its O to the face's Mo": 2.0, "its C to the face's Mo": 2.25}, "its_most_stretched_bond": "Mo–O, by 22%", "bader_charge_of_the_bound_molecule_e": -2.66, "binding_energy_eV": {"r²SCAN+rVV10": -6.31, "rev-vdW-DF2": -5.73, "optB88-vdW": -5.69, "spread": "0.62 eV (10%)"}, "vibrations": "calculated", "desorption": {"log10_prefactor_per_second_at_250_C": 22.5, "log10_rate_constant_per_second": {"r²SCAN+rVV10": [-52.9, -38.5, -28.7], "rev-vdW-DF2": [-46.1, -32.9, -24.1], "optB88-vdW": [-45.5, -32.5, -23.7], "spread": [7.4, 6.0, 5.0]}}}, "fastest_reaction_by_r²SCAN+rVV10_at_250_C": {"equation": "MoO₂(acac)₂ → C₁₀H₁₃MoO₆* + H*, by C–H scission", "doubts": ["Some of these results are doubtful; see the notes after them."], "sort": "scission of one of its C–H bonds", "lengths_at_its_top_Å": {"C–H, parting": 1.47}, "bader_charge_of_the_gas's_atoms_at_its_end_e": -3.12, "barrier_eV": "Its top lies below the bound state that is given.", "top_eV": {"r²SCAN+rVV10": -6.53, "rev-vdW-DF2": -5.83, "optB88-vdW": -5.74, "spread": "0.79 eV (12%)"}, "reaction_energy_eV": {"r²SCAN+rVV10": -7.45, "rev-vdW-DF2": -6.67, "optB88-vdW": -6.62, "spread": "0.83 eV (11%)"}, "vibrations": "calculated", "notes_on_the_results": {"doubts": ["Its reaction energy is that of a lower form of the product, to which no way was calculated."]}}, "log10_rate_of_the_fastest_reaction_per_site_per_second": {"r²SCAN+rVV10": [4.2, 4.1, 4.1], "rev-vdW-DF2": [4.2, 4.1, 4.1], "optB88-vdW": [4.2, 4.1, 4.1], "spread": [0.0, 0.0, 0.0]}, "other_reactions": [{"equation": "MoO₂(acac)₂ → MoO(acac)₂* + O*", "doubts": ["Some of these results are doubtful; see the notes after them."], "r²SCAN+rVV10": {"top_eV": -6.34, "reaction_energy_eV": -7.48}, "notes_on_the_results": {"doubts": ["Another proposed path, which might be lower, came to nothing in DFT.", "Its top has no imaginary vibration among the atoms that were moved, so it's very flat, or needs more of the face to move.", "One of its bonds parts where no saddle was located, so its saddle is that of another stage.", "In its product's settled form a further bond (Mo–O) is 33% longer than in the gas, and so has all but parted.", "Its reaction energy is that of a lower form of the product, to which no way was calculated."]}}], "notes_on_the_results": {"doubts": ["The bound molecule has a bond far longer than in the gas (Mo–O, by 22%), so it's only loosely called whole.", "One of its paths starts from a minimum at about -6.7 eV in r²SCAN+rVV10, which lies below the bound molecule but wasn't counted as whole. A molecule that settles there is held more firmly, and may face higher barriers, than is given."]}}, "hydroxylated Si₃N₄": {"cell": "1.50 nm², 150 atoms before the gas, 1×1 k-points and 540 eV", "doubts": ["Some of these results are doubtful; see the notes after them."], "whole_molecule": {"held_by": "3 hydrogen bonds between its O and the face's H", "shortest_distances_Å": {"its O to the face's H": 1.84}, "bader_charge_of_the_bound_molecule_e": 0.03, "binding_energy_eV": {"r²SCAN+rVV10": -1.39, "rev-vdW-DF2": -1.21, "optB88-vdW": -1.55, "HSE06-D3(BJ)": -1.47, "ωB97M-V": -1.38, "spread": "0.34 eV (24%)"}, "vibrations": "calculated", "desorption": {"log10_prefactor_per_second_at_250_C": 19.5, "log10_rate_constant_per_second": {"r²SCAN+rVV10": [4.0, 7.0, 9.0], "rev-vdW-DF2": [6.2, 8.7, 10.4], "optB88-vdW": [2.1, 5.5, 7.7], "HSE06-D3(BJ)": [3.1, 6.2, 8.4], "ωB97M-V": [4.1, 7.1, 9.1], "spread": [4.1, 3.2, 2.7]}}}, "fastest_reaction_by_r²SCAN+rVV10_at_250_C": {"equation": "O–H* + MoO₂(acac)₂ → O–MoO₂(acac)* + Hacac", "sort": "exchange of its acac with the face's O–H", "lengths_at_its_top_Å": {"O–H, parting": 0.99, "H–O, forming": 2.7, "Mo–O, forming": 2.24}, "barrier_eV": {"r²SCAN+rVV10": 0.7, "rev-vdW-DF2": 0.72, "optB88-vdW": 0.65, "HSE06-D3(BJ)": 0.75, "ωB97M-V": 0.65, "spread": "0.10 eV (14%)"}, "top_eV": {"r²SCAN+rVV10": -0.69, "rev-vdW-DF2": -0.49, "optB88-vdW": -0.9, "HSE06-D3(BJ)": -0.72, "ωB97M-V": -0.73, "spread": "0.41 eV (59%)"}, "reaction_energy_with_the_by_product_in_the_gas_eV": {"r²SCAN+rVV10": -0.35, "rev-vdW-DF2": -0.28, "optB88-vdW": -0.42, "HSE06-D3(BJ)": -0.53, "ωB97M-V": -0.38, "spread": "0.25 eV (71%)"}, "desorption_barrier_of_the_by_product_eV": {"r²SCAN+rVV10": 0.66, "rev-vdW-DF2": 0.57, "optB88-vdW": 0.81, "HSE06-D3(BJ)": 0.6, "ωB97M-V": 0.72, "spread": "0.24 eV (36%)"}, "vibrations": "calculated", "log10_prefactor_per_second_at_250_C": 12.5}, "log10_rate_of_the_fastest_reaction_per_site_per_second": {"r²SCAN+rVV10": [3.8, 3.0, 2.0], "rev-vdW-DF2": [2.1, 1.1, 0.5], "optB88-vdW": [4.1, 4.1, 3.6], "HSE06-D3(BJ)": [3.6, 3.3, 2.3], "ωB97M-V": [4.0, 3.3, 2.4], "spread": [2.0, 3.0, 3.1]}, "other_reactions": [{"equation": "O–H* + MoO₂(acac)₂ → O–MoO(OH)(acac)₂*", "doubts": ["Some of these results are doubtful; see the notes after them."], "r²SCAN+rVV10": {"top_eV": -0.16, "reaction_energy_eV": -0.74}, "notes_on_the_results": {"doubts": ["At 250 °C its product mostly falls back.", "Its saddle is DFT's version of a proposed path's top, and wasn't joined to the reactants and the product, so a higher one may lie on the way."]}}], "notes_on_the_results": {"doubts": ["D3's coefficients for Mo switch near these structures, by a step of about 0.10 eV for each such atom, so HSE06-D3(BJ)'s values are less sure."]}}}, "co_reactant_on_the_clean_surface": {"Mo(110)": {"cell": "1.12 nm², 64 atoms before the gas, 3×3 k-points and 510 eV", "whole_molecule": {"held_by": "2 bonds between its H and the face's Mo", "its_most_stretched_bond": "H–H, by 17%", "bader_charge_of_the_bound_molecule_e": -0.17, "binding_energy_eV": {"r²SCAN+rVV10": -0.5, "rev-vdW-DF2": -0.4, "optB88-vdW": -0.35, "spread": "0.15 eV (30%)"}, "vibrations": "calculated", "desorption": {"log10_prefactor_per_second_at_250_C": 14.5, "log10_rate_constant_per_second": {"r²SCAN+rVV10": [9.2, 10.2, 10.9], "rev-vdW-DF2": [10.3, 11.1, 11.7], "optB88-vdW": [10.9, 11.6, 12.1], "spread": [1.7, 1.4, 1.2]}}}, "fastest_reaction_by_r²SCAN+rVV10_at_250_C": {"equation": "H₂ → H* + H*", "sort": "scission of its H–H bond", "lengths_at_its_top_Å": {"H–H, parting": 1.06}, "bader_charge_of_the_gas's_atoms_at_its_end_e": -0.98, "barrier_eV": {"r²SCAN+rVV10": 0.05, "rev-vdW-DF2": 0.07, "optB88-vdW": 0.08, "spread": "0.03 eV"}, "top_eV": {"r²SCAN+rVV10": -0.45, "rev-vdW-DF2": -0.34, "optB88-vdW": -0.27, "spread": "0.18 eV (40%)"}, "reaction_energy_eV": {"r²SCAN+rVV10": -1.62, "rev-vdW-DF2": -1.41, "optB88-vdW": -1.33, "spread": "0.29 eV (18%)"}, "vibrations": "calculated"}, "log10_rate_of_the_fastest_reaction_per_site_per_second": {"r²SCAN+rVV10": [6.3, 6.2, 6.2], "rev-vdW-DF2": [6.3, 6.2, 6.1], "optB88-vdW": [6.2, 6.2, 6.1], "spread": [0.1, 0.0, 0.1]}}}, "co_reactant_on_what_the_precursor_leaves_at_250_C": {"hydroxylated Si₃N₄": {"the_fragment": "It's the product of O–H* + MoO₂(acac)₂ → O–MoO₂(acac)* + Hacac. The fragment is taken as given. By r²SCAN+rVV10 at 250 °C and 10 Pa it forms at 10^3.0 s⁻¹ for each site. An atom that is called the face's may be the fragment's.", "cell": "1.50 nm², 166 atoms before the gas, 1×1 k-points and 540 eV", "whole_molecule": {"held_by": "no bond or hydrogen bond, going by distances", "shortest_distances_Å": {"its H to the face's O": 2.7}, "bader_charge_of_the_bound_molecule_e": 0.0, "binding_energy_eV": {"r²SCAN+rVV10": -0.05, "rev-vdW-DF2": -0.04, "optB88-vdW": -0.05, "HSE06-D3(BJ)": -0.06, "ωB97M-V": -0.05, "spread": "0.02 eV"}, "vibrations": "calculated", "desorption": {"log10_prefactor_per_second_at_250_C": 12.2, "log10_rate_constant_per_second": {"r²SCAN+rVV10": [12.7, 12.6, 12.5], "rev-vdW-DF2": [12.7, 12.6, 12.5], "optB88-vdW": [12.7, 12.6, 12.5], "HSE06-D3(BJ)": [12.5, 12.5, 12.4], "ωB97M-V": [12.7, 12.6, 12.5], "spread": [0.2, 0.1, 0.1]}}}, "fastest_reaction_by_r²SCAN+rVV10_at_250_C": {"equation": "MoO₂(acac)* + H₂ → MoHO₂* + Hacac", "sort": "transfer of its hydrogen to the fragment's acac", "lengths_at_its_top_Å": {"H–H, parting": 0.91, "H–O, forming": 1.35, "Mo–H, forming": 1.93}, "barrier_eV": {"r²SCAN+rVV10": 1.27, "rev-vdW-DF2": 1.23, "optB88-vdW": 1.27, "HSE06-D3(BJ)": 1.21, "ωB97M-V": 1.4, "spread": "0.19 eV (15%)"}, "top_eV": {"r²SCAN+rVV10": 1.23, "rev-vdW-DF2": 1.18, "optB88-vdW": 1.22, "HSE06-D3(BJ)": 1.15, "ωB97M-V": 1.36, "spread": "0.21 eV (17%)"}, "desorption_barrier_of_the_by_product_eV": {"r²SCAN+rVV10": 0.95, "rev-vdW-DF2": 0.82, "optB88-vdW": 0.98, "HSE06-D3(BJ)": 0.86, "ωB97M-V": 0.83, "spread": "0.16 eV (17%)"}, "vibrations": "calculated", "log10_prefactor_per_second_at_250_C": 9.6}, "log10_rate_of_the_fastest_reaction_per_site_per_second": {"r²SCAN+rVV10": [-13.8, -9.6, -7.1], "rev-vdW-DF2": [-11.8, -8.6, -6.6], "optB88-vdW": [-14.2, -9.8, -7.2], "HSE06-D3(BJ)": [-11.1, -8.2, -6.3], "ωB97M-V": [-13.4, -10.2, -8.0], "spread": [3.1, 2.0, 1.7]}, "other_reactions": [{"equation": "MoO₂(acac)* + H₂ → MoHO(OH)(acac)*", "r²SCAN+rVV10": {"top_eV": 1.47, "reaction_energy_eV": 0.37}, "notes_on_the_results": {"doubts": ["At 250 °C its product mostly falls back."]}}]}}, "comparison": {"about": "These are calculated steps on ideal slabs, and no forecast of whether or where a film grows, even where the methods agree. A rule that we built on such steps called 22 of 50 published cases of selective deposition rightly (44%), where always saying “no selectivity” gets 25. What follows comes from the same states as the rates above. The precursor's uptake is how often an empty site gains it for at least a second. Where the bound molecule stays that long, every collision is assumed to count, less any that a calculated saddle before that state turns back. Otherwise it's the collisions times the chance of its likeliest reaction that leaves its central atom there. It has a range where a product can fall back or carry that atom off, or where the whole molecule, if it ignored its neighbours, would fill most sites but leaves within a second, as the further step that uses that state up takes a second or no time. Where r²SCAN+rVV10 has a by-product leave within that second, its calculated exit is the further step, and gives no range.", "log10_of_the_precursor's_uptake_on_Mo(110)_over_that_on_hydroxylated Si₃N₄": {"r²SCAN+rVV10": [0.2, 1.1, 2.0], "rev-vdW-DF2": [2.0, 3.0, 3.6], "optB88-vdW": [0.0, 0.0, 0.5], "spread": [2.0, 3.0, 3.1]}, "at_250_C": "By r²SCAN+rVV10, on Mo(110) the precursor binds by 6.3 eV and stays, and is assumed to be taken up at every collision, which is an upper limit, as any barrier on its way in is left out. On Mo(110) its bound state already has a bond far longer than in the gas, and so is partly reacted. On hydroxylated Si₃N₄ the precursor is taken up by reacting (O–H* + MoO₂(acac)₂ → O–MoO₂(acac)* + Hacac), at about 10^3 s⁻¹. Its calculated uptake is at least tenfold faster on Mo(110) by r²SCAN+rVV10 and rev-vdW-DF2, but within tenfold on the two by optB88-vdW. It's over 1 s⁻¹ on both by all 3 methods."}, "run_times": {"about": "Measured hours of all the calculations that this pair draws on, most of which other records share. A card is a GPU.", "programs": ["dft", "dft", "PET-MAD-S 1.6.0", "dft-python", "simple-dftd3 1.7"], "r²SCAN+rVV10": {"core_hours": 1112.59}, "rev-vdW-DF2": {"core_hours": 97.37}, "optB88-vdW": {"core_hours": 103.42}, "HSE06-D3(BJ)": {"core_hours": 36.28, "card_hours": 0.01}, "ωB97M-V": {"core_hours": 141.89, "card_hours": 0.01}, "searches, and other runs": {"core_hours": 621.94, "card_hours": 0.25}}}